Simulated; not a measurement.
{"formula": "Hf2NbZn", "space_group": "P4/mmm", "property": "optical response and colour of a metal", "method": {"name": "r²SCAN", "program": "dft", "known_error": "In our tests on 21 metals, its reflectance near 633 nm missed the measured one by 4 percentage points in the median, but by 19 to 28 in copper, TiN and AuAl₂, and in an earlier test by 38 in VN."}, "notes": ["The spectrum is that of independent particles, without local fields or spin–orbit coupling. The free electrons' damping isn't calculated, but taken as 0.1 eV. The transitions between bands are smeared by 0.1 eV, and their lifetimes, which would smooth peaks and dips, are left out.", "A reflectance is a flat surface's at normal incidence, and the colour is that of its mirror reflection in daylight. They and ε are means over polarisations. The film is free-standing and has that mean ε, and the sunlight is AM1.5G. The sphere is far smaller than the wavelength, and a value for a range is a mean over photon energy. The dip is the lowest clear local minimum from 390 to 750 nm, and its place is only rough.", "The lowest plasmon is taken as the first energy at which ε₁ rises through zero with an ε₂ under 2, or under 5 if that zero is sharp. The strongest peak of energy loss can lie far higher. Over 8 eV ε₁ often grazes zero, so the plasmon can be many eV wide, and another zero could have counted. Its energy hasn't been tested against measurement."], "values": {"unscreened_plasma_energy_of_free_electrons_eV": 5.09, "least_unscreened_plasma_energy_over_polarisations_eV": 3.64, "polarisation_of_plasmon_and_onset": "across c", "lowest_plasmon_eV": 18.13, "interband_onset_eV": null, "reflectance_percent": {"450 nm": 49, "550 nm": 46, "633 nm": 50, "650 nm": 50}, "permittivity_at_633_nm": {"ε1": 1.7, "ε2": 16}, "dip_in_reflectance": {"wavelength_nm": 520, "reflectance_percent": 45}, "interband_ε2": {"0.5 eV": 67, "0.75 eV": 38, "1 eV": 36, "1.25 eV": 21, "1.5 eV": 14, "2 eV": 16, "3 eV": 19, "5 eV": 11}, "colour_CIELAB": {"L*": 74, "a*": 4, "b*": -2, "C*": 5}, "sunlight_absorbed_by_an_opaque_piece_percent": 40, "daylight_through_a_10_nm_film_percent": 29, "width_of_hyperbolic_range_eV": 0.0, "absorption_of_a_small_sphere_in_water_um2_per_um3": {"400 to 700 nm": 14, "700 to 1350 nm": 6.1}, "mean_interband_ε2_from_800_to_2500_nm": 32}, "structure": {"cell": {"a": 3.403, "c": 6.548}, "sites": [["Hf", "2g", 0, 0, 0.2505], ["Nb", "1c", 0.5, 0.5, 0], ["Zn", "1d", 0.5, 0.5, 0.5]], "relaxed_in": "r²SCAN", "starting_structure": "a calculated one from the Alexandria database"}, "ground_state": {"method": "r²SCAN", "program": "dft", "energy_above_hull_meV_per_atom": 70, "magnetic_order": "none"}, "notes_on_the_results": {"notes": ["The free electrons' plasma energy is 5.09 eV (5.7 across c and 3.6 along c). The plasmon is given for light polarised across c, where the crystal conducts best. That polarisation's ε₁ first rises through zero at 2.08 eV, but with an ε₂ of 14 that is too damped to count as a plasmon. The lowest zero that is sharp, or has little loss, is the plasmon at 18.13 eV.", "Up to 8 eV, the mean ε₂ of the transitions between bands has a local peak of 19 at 2.9 eV. For light polarised across c, the ε₂ of the transitions between bands is already over 1 at 0.3 eV, the lowest energy that is looked at, so no onset is given. A clear window, in which it stays under 1 just above the plasmon, is looked for only where the plasmon lies under 5 eV.", "At 633 nm, by axis, ε is −0.97 + 13i across c and 7.0 + 22i along c. Depending on the polarisation, it reflects 48% across c and 52% along c, a contrast of 3 points by the unrounded values.", "The absorption of a small sphere of it in water has no strong, clear peak between 0.5 and 5 eV, but rises to 50 μm² per μm³ by 5 eV. The sphere's plasmon needs ε₁ near −3.5 and a small ε₂.", "From 1.41 eV to 2.08 eV, ε₁ is negative for one polarisation and positive for another, and that is the widest of several such stretches. But to count as hyperbolic it has to be larger in size than ε₂ in both, and no such range is 0.05 eV wide. Within that stretch it comes nearest at 1.70 eV, where ε is −6.3 + 13i across c and 8.2 + 17i along c."]}, "run_times": {"this_property": ["r²SCAN single point with independent-particle optics (4 atoms, 810 k-points, 405-point k-mesh for the optics, 78 bands, k·p interpolation between the k-points): 30 s on 4 vCPUs (AMD EPYC)."]}}